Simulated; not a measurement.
{"formula": "Ra2PtCmO6", "space_group": "Fm-3m", "property": "relaxed structure and formation energy", "method": {"name": "r²SCAN", "program": "dft", "known_error": "On compounds of Pa to Cm in our tests, with or without rVV10, it missed over 50 measured formation enthalpies by 0.07 to 0.08 eV per atom and 147 volumes by 2.2% on average."}, "notes": ["DFT took every step of the relaxation. No distortion of lower symmetry was looked for, except any that an order of spins or orbitals brings, so the crystal may be unstable against one.", "The values with spin–orbit coupling rest on a further run, with no atom moved and the spins started along c. All the others leave it out. With Pa to Cm we haven't tested the coupling's effect on the formation energy against measurement, and it can differ much between functionals and between programs.", "The hull is built from a list of measured and predicted phases of these elements, in the same method. Most of those were relaxed by a learned potential and then loosely by DFT, which in a few left the potential's cell as it was.", "In our tests the cohesive energies of 22 transition metals missed by 0.4 eV per atom on average, and a compound carries its elements' errors in proportion.", "In our tests the cohesive energies of Th to Cm missed by up to 1 eV per atom.", "The density takes Cm's mass number as 247.", "The states at the Fermi level are averaged over about 0.1 eV.", "Our list of phases has no other structure of this formula, so none was compared.", "Nearly all the compounds of Cm and Ra from which the hull is built are copies of like elements' compounds, so a missing competing phase is likelier than usual.", "Radium and curium have no stable isotopes, so this crystal is radioactive.", "Without a U, r²SCAN can turn an insulating oxide or halide with moments into a metal.", "r²SCAN can choose the wrong magnetic order in a metal."], "values": {"formation_energy_eV_per_atom": -2.352, "energy_above_hull_meV_per_atom": 0, "cohesive_energy_eV_per_atom": 5.3, "band_gap_eV": 0.0, "states_at_fermi_level_per_eV_per_atom": 1.0, "unenhanced_sommerfeld_coefficient_mJ_per_K2_per_mol_of_atoms": 2.35, "density_g_per_cm3": 10.59, "volume_Å3_per_atom": 15.52, "magnetic_order": "ferromagnetic", "kind_of_order_is_decided_in_this_method": true, "net_moment_μB_per_formula_unit": 6.0, "formation_energy_with_spin_orbit_eV_per_atom": -2.377, "band_gap_with_spin_orbit_eV": 0.0, "states_at_fermi_level_with_spin_orbit_per_eV_per_atom": 0.87, "dimensions_of_bonding": 3, "is_polar": false, "nearest_neighbours_Å": {"Pt–O": 2.01, "Cm–O": 2.26, "Ra–O": 3.02}, "neighbours": {"Ra": "12 O at 3.02 Å [RaO₁₂ cuboctahedron]", "Pt": "6 O at 2.01 Å [PtO₆ octahedron]", "Cm": "6 O at 2.26 Å [CmO₆ octahedron]", "O": "1 Pt at 2.01 Å, 1 Cm at 2.26 Å and 4 Ra at 3.02 Å"}, "shortest_distances_of_other_pairs_Å": {"Ra–Pt": 3.69, "Ra–Cm": 3.69}, "lowest_mixture_of_other_formulas": [{"formula": "RaPtO3", "space_group": "P6_3mc", "share_of_atoms": 0.5, "formation_energy_eV_per_atom": -1.671, "structure_is_by_analogy": true}, {"formula": "RaCmO3", "space_group": "Imma", "share_of_atoms": 0.5, "formation_energy_eV_per_atom": -3.003, "structure_is_by_analogy": true}], "energy_above_that_mixture_meV_per_atom": -15}, "structure": {"cell": {"a": 8.531}, "sites": [["Ra", "8c", 0.25, 0.25, 0.25], ["Pt", "4a", 0, 0, 0], ["Cm", "4b", 0.5, 0.5, 0.5], ["O", "24e", 0.2354, 0, 0]], "relaxed_in": "r²SCAN", "before_relaxation": {"source": "a guess, made by putting other elements into another crystal's structure, with its cell estimated from like compounds, by learned potentials and a fit to DFT's volumes", "space_group": "Fm-3m", "cell": {"a": 8.532}, "sites": [["Ra", "8c", 0.25, 0.25, 0.25], ["Pt", "4a", 0, 0, 0], ["Cm", "4b", 0.5, 0.5, 0.5], ["O", "24e", 0.2339, 0, 0]]}}, "notes_on_the_results": {"notes": ["Through its 12 O, Ra shares faces with 6 Ra, 4 Pt and 4 Cm, and corners with 12 Ra. Through its 6 O, Pt shares faces with 8 Ra, and corners with 6 Cm. Through its 6 O, Cm shares faces with 8 Ra, and corners with 6 Pt.", "The formation energy is relative to bcc Ra, fcc Pt, antiferromagnetic distorted double hcp Cm and O₂ molecules.", "The relaxed crystal is itself among the listed phases, one built by analogy with a form of Ba₂CePtO₆."]}, "run_times": {"relaxation_and_ground_state": ["r²SCAN single point, 12 runs (spin-polarised): from 18 s (10 atoms, 4×4×4 k-mesh, light settings) to 58 s (10 atoms, 8×8×8 k-mesh) on 4 vCPUs (Intel Xeon), summing to 6.0 min.", "r²SCAN single point, 2 runs (spin-polarised): 32 s (40 atoms, 64 k-points, light settings) and 53 s (20 atoms, 256 k-points) on 16 vCPUs (Intel Xeon).", "r²SCAN relaxation, 2 runs (spin-polarised): 38 s (10 atoms, 6×6×6 k-mesh, 5 steps) and 72 s (20 atoms, 108 k-points, 6 steps) on 16 vCPUs (Intel Xeon).", "r²SCAN single point with band energies (10 atoms, 8×8×8 k-mesh, bands at 68 k-points, spin-polarised): 20 s on 16 vCPUs (Intel Xeon).", "r²SCAN single point with band energies, 2 runs (10 atoms, 8×8×8 k-mesh, spin-polarised): 54 s (bands at 15 k-points) and 62 s (bands at 19 k-points) on 4 vCPUs (Intel Xeon).", "r²SCAN single point with density of states (10 atoms, 5×5×5 k-mesh, 10×10×10 k-mesh for the density of states, spin-polarised): 38 s on 4 vCPUs (Intel Xeon).", "r²SCAN+SOC single point with density of states (10 atoms, 5×5×5 k-mesh, 10×10×10 k-mesh for the density of states): 2.4 min on 16 vCPUs (Intel Xeon).", "Together these used 2.2 vCPU-hours."]}}